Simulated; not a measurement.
{"formula": "Ru3Rh2Pt", "space_group": "C2/m", "property": "Bader charges", "method": {"name": "r²SCAN, with Bader's analysis of the density", "program": "our DFT code", "known_error": "In our tests on over 100 crystals, our DFT code's and VASP's mean charges of an element differed by 0.01 e in the median, and by about 0.3 e at most, in perchlorates, where our DFT code's match a calculation with all the electrons."}, "notes": ["A Bader charge is not an oxidation state: in a salt it's usually smaller, and in an alloy it also counts how the atoms share the space.", "Our own script averages the atoms' charges, and gives any maximum of the density on a bond between two like atoms of a non-metal or metalloid to those atoms.", "Electrons between the atoms, as in an electride, count as an atom's unless the density has a maximum there.", "The values leave out spin–orbit coupling."], "structure": {"cell": {"a": 11.417, "b": 3.803, "c": 8.553, "beta": 116.4}, "sites": [["Ru", "4i", 0.0419, 0, 0.3799], ["Ru", "4i", 0.2891, 0, 0.6185], ["Ru", "4i", 0.3778, 0, 0.38], ["Rh", "4i", 0.2052, 0, 0.8689], ["Rh", "4i", 0.459, 0, 0.1322], ["Pt", "4i", 0.1272, 0, 0.1289]], "relaxed_in": "r²SCAN", "starting_structure": "a calculated one from the Alexandria database"}, "values": {"mean_charges_e": {"Ru": 0.14, "Rh": -0.01, "Pt": -0.4}, "mean_basin_volumes_Å3": {"Ru": 13.3, "Rh": 13.7, "Pt": 15.9}}, "ground_state": {"method": "r²SCAN", "program": "our DFT code", "energy_above_hull_meV_per_atom": 26, "magnetic_order": "none"}, "run_times": {"this_property": ["Our DFT code, r²SCAN single point with Bader charges (12 atoms, 525 k-points): 19 s on 16 vCPUs (AMD EPYC)."]}}